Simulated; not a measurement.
{"formula": "Sb2S3", "space_group": "P-1", "property": "dielectric response", "method": {"name": "r²SCAN perturbation theory for the field, and r²SCAN+rVV10 finite displacements for the vibrations, at 0 K", "program": "dft", "known_error": "In our tests against measurements, in r²SCAN, electronic permittivities of main-group and closed-shell compounds were typically 4% too high (65 crystals), and static ones under 20 were 4% off (85, mostly measured at room temperature)."}, "notes": ["The indices and the reflectance, at normal incidence, hold well below the gap and above the vibrations, and the polarisability is by Clausius and Mossotti's relation. A single permittivity is a mean over directions, and the single index and the reflectance follow from the mean electronic permittivity. The principal indices are listed lowest first, and the birefringence is their spread.", "Tensors have x along a and y in the plane of a and b, and a Born tensor is that of the atom at its site's listed position, with a row for each direction of the field. An element's sites are numbered in the structure's order.", "The listed frequencies are harmonic, at Γ and transverse, with each degenerate set given once. Stability away from Γ wasn't calculated.", "The values leave out spin–orbit coupling.", "The remaining notes are on the crystal's structure and ground state.", "The gap in r²SCAN+rVV10 is typically 20 to 30% too narrow, by our tests."], "caution": "The crystal's structure or ground state is in some doubt; see the notes after the results.", "structure": {"cell": {"a": 6.211, "b": 8.804, "c": 10.501, "alpha": 100.19, "beta": 97.85, "gamma": 89.09}, "sites": [["Sb", "2i", 0.0624, 0.1378, 0.1507], ["Sb", "2i", 0.1632, 0.8184, 0.3454], ["Sb", "2i", 0.42, 0.6965, 0.6632], ["Sb", "2i", 0.3882, 0.3664, 0.8343], ["S", "2i", 0.0593, 0.0904, 0.3766], ["S", "2i", 0.0383, 0.27, 0.8752], ["S", "2i", 0.2321, 0.394, 0.2366], ["S", "2i", 0.2777, 0.4308, 0.6141], ["S", "2i", 0.3106, 0.7678, 0.8841], ["S", "2i", 0.4879, 0.892, 0.2608]], "relaxed_in": "r²SCAN+rVV10", "starting_structure": "a guess, made by putting other elements into another crystal's structure, and relaxing or resizing it with learned potentials"}, "values": {"static_permittivity": 10.6, "electronic_permittivity": 6.87, "ionic_permittivity": 3.68, "refractive_index": 2.62, "principal_refractive_indices": [2.508, 2.656, 2.698], "birefringence": 0.19, "reflectance_below_the_gap": 0.201, "electronic_polarisability_Å3_per_formula_unit": 22.1, "static_permittivity_tensor": [[12.0, 0.2, -0.67], [0.2, 11.4, -0.64], [-0.67, -0.64, 8.26]], "electronic_permittivity_tensor": [[7.11, 0.05, -0.21], [0.05, 7.11, -0.24], [-0.21, -0.24, 6.41]], "born_charges_e": [{"site": "Sb1", "mean": 3.07, "tensor": [[3.09, 1.07, 0.76], [-0.31, 3.18, -0.97], [-0.15, -0.37, 2.94]]}, {"site": "Sb2", "mean": 2.66, "tensor": [[2.85, 0.29, 0.37], [-0.34, 2.76, 0.67], [-0.2, -0.02, 2.36]]}, {"site": "Sb3", "mean": 2.63, "tensor": [[2.93, -0.53, -0.58], [0.33, 2.87, 0.63], [-0.29, -0.04, 2.09]]}, {"site": "Sb4", "mean": 2.89, "tensor": [[3.27, -0.68, -0.92], [0.48, 3.5, -0.71], [0.05, -0.17, 1.9]]}, {"site": "S1", "mean": -1.98, "tensor": [[-1.13, 0.31, 0.14], [0.44, -2.65, 0.96], [0.46, 0.36, -2.15]]}, {"site": "S2", "mean": -2.04, "tensor": [[-2.63, -0.79, -0.67], [-0.95, -1.45, -0.15], [-0.21, 0.26, -2.05]]}, {"site": "S3", "mean": -1.92, "tensor": [[-2.45, -0.79, -1.2], [-0.65, -2.16, -0.46], [-0.41, -0.16, -1.15]]}, {"site": "S4", "mean": -1.71, "tensor": [[-0.99, -0.23, 0.3], [-0.47, -2.59, 0.91], [0, 0.23, -1.53]]}, {"site": "S5", "mean": -1.81, "tensor": [[-2.52, 0.74, 0.73], [0.89, -1.38, -0.27], [0.36, -0.01, -1.54]]}, {"site": "S6", "mean": -1.79, "tensor": [[-2.41, 0.6, 1.06], [0.59, -2.08, -0.61], [0.41, -0.08, -0.87]]}], "infrared_active_frequencies_cm-1": [44, 51, 57, 70, 80, 89, 101, 107, 110, 121, 127, 128, 139, 142, 157, 272, 273, 287, 290, 294, 297, 305, 321, 327, 331, 339, 350], "permittivity_that_each_adds": [0.07, 0.06, 0.04, 0.12, 0.06, 0.24, 0.15, 0.03, 0.03, 0.12, 0.03, 0.11, 0.08, 0.02, 0.18, 0.95, 0.65, 0.21, 0.06, 0.06, 0.03, 0.3, 0.02, 0.01, 0.01, 0.03, 0.0], "other_optical_frequencies_cm-1": [23, 33, 42, 48, 52, 56, 73, 84, 95, 98, 102, 110, 121, 126, 135, 141, 142, 157, 275, 278, 285, 286, 294, 307, 320, 324, 331, 337, 345, 347], "highest_polar_longitudinal_frequency_cm-1": 351}, "measured": ["Measured on Sb2S3 (Pnma): electronic permittivity 9.5 (along c, 320 K, infrared reflectance).", "Measured on Sb2S3 (orthorhombic, Pnma): electronic permittivity 7.2 (in the basal plane).", "Measured on Sb2S3 (amorphous): refractive index 2.943 (at 800 nm, ellipsometry).", "Measured on Sb2S3 (amorphous): refractive index 3.148 (at 633 nm, ellipsometry).", "Measured on Sb2S3 (stibnite, Pnma): size of the birefringence 0.37 (single crystal, at 431 nm, difference of two measured principal indices).", "Measured on Sb2S3 (stibnite, Pnma): size of the birefringence 0.75 (single crystal, at 589 nm, difference of two measured principal indices).", "Measured on Sb2S3 (Pnma): static permittivity 15 (in the basal plane).", "Measured on Sb2S3 (Pnma): static permittivity 180 (along c)."], "ground_state": {"method": "r²SCAN+rVV10", "program": "dft", "energy_above_hull_meV_per_atom": 39, "magnetic_order": "none"}, "notes_on_the_results": {"notes": ["Light that passes straight through the layers has indices of 2.656 and 2.674, which differ by 0.017.", "For a field straight across the layers the static permittivity is 8.26. Of the 3.68 that the ions add to the mean permittivity, 0.95 comes from the vibration at 272 cm⁻¹ (kinetic energy 84% S and 16% Sb), 0.65 from that at 273 cm⁻¹ (84% S and 16% Sb) and 0.30 from that at 305 cm⁻¹ (80% S and 20% Sb). The lowest vibration that adds 0.1 or more is at 70 cm⁻¹ (55% S and 45% Sb), and adds 0.12. The polar vibrations' mean frequency, weighted by what each adds and taken over inverse squares, is 141 cm⁻¹. That leaves out those under 51 cm⁻¹, which together add only 0.07.", "The lowest optical vibration's kinetic energy is 71% Sb and 29% S, and the highest one's 86% S and 14% Sb.", "The structure's symmetry forbids piezoelectricity.", "The remaining notes are on the crystal's structure and ground state.", "The crystal lies 39 meV per atom above another structure of this formula, one from the Materials Project in space group Pnma, whose strongest bonds, judged by their lengths, form chains."]}, "run_times": {"this_property": ["r²SCAN+rVV10 finite-difference Γ-point phonons with their ground state (20 atoms, 36 k-points): 7.7 min on 16 vCPUs (AMD EPYC).", "r²SCAN DFPT permittivity and Born charges with their ground state (20 atoms, 36 k-points, further k-points of its own for the field's response): 57 s on 16 vCPUs (AMD EPYC).", "Together these used 2.3 vCPU-hours."]}}